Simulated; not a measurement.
{"formula": "PdPtZn3Sn2", "space_group": "P6_3/mmc", "property": "plasma frequency and Fermi velocity", "method": {"name": "r²SCAN", "program": "The DFT code and BoltzTraP2 26.3.1", "known_error": "In our tests on 28 metals, its plasma frequencies missed the measured ones by 13% in the median and were mostly too high, most of all in the magnets Fe and FeSn, at 1.7 and 2.6 times the measured."}, "notes": ["BoltzTraP2 interpolated the bands from 16720 irreducible k-points. The sums over the Fermi surface are at 300 K, without spin–orbit coupling. The plasma frequency is Drude's, unscreened. All electrons are taken to have one mean free path λ, which isn't calculated. Correlations that make electrons heavier are left out.", "The remaining notes are on the crystal's structure and ground state.", "r²SCAN puts grey tin, the reference for Sn, about 0.1 eV per atom too far below white tin, the metal (against the real difference in Mehl et al., arXiv:2010.07168). So a metal's formation energy can be about 0.1 eV too high for each Sn atom, as our fit to measured intermetallics also finds, with a wide scatter. That changes its energy above the hull only where elemental Sn is a competing phase."], "structure": {"cell": {"a": 4.335, "c": 15.599}, "sites": [["Pd", "2a", 0, 0, 0], ["Pt", "2c", "1/3", "2/3", 0.25], ["Zn", "2d", "1/3", "2/3", 0.75], ["Zn", "4e", 0, 0, 0.1687], ["Sn", "4f", "1/3", "2/3", 0.0729]], "relaxed_in": "r²SCAN", "starting_structure": "a calculated one, made by putting other elements into a structure from the Materials Project or the Crystallography Open Database and relaxing it with the learned potential PET-OMat"}, "values": {"plasma_frequency_eV": 5.83, "rms_fermi_velocity_1e5_m_per_s": 9.83, "resistivity_times_mean_free_path_1e-16_ohm_m2": 14.5, "lowest_plasma_frequency_eV": 4.7, "highest_plasma_frequency_eV": 6.32, "resistivity_times_mean_free_path_along_best_axis_1e-16_ohm_m2": 12.4, "resistivity_times_mean_free_path_along_worst_axis_1e-16_ohm_m2": 21.8}, "ground_state": {"method": "r²SCAN", "program": "dft", "energy_above_hull_meV_per_atom": 9, "magnetic_order": "none"}, "notes_on_the_results": {"notes": ["The plasma frequency is 6.32 eV in the ab plane and 4.70 along c, with a root mean square of 5.83. On their own k-mesh, these sums have 0.24 states per eV and atom at the Fermi level.", "The resistivity times λ is 12.4 × 10⁻¹⁶ Ω m² in the ab plane and 21.8 along c, with a harmonic mean of 14.5."]}, "run_times": {"this_property": ["r²SCAN single point with band energies (14 atoms, 243 k-points, bands at 32 k-points): 19 s on 4 vCPUs (AMD EPYC).", "r²SCAN single point with band energies, 35 runs (14 atoms, 243 k-points): from 10 s (bands at 81 k-points) to 79 s (bands at 1,194 k-points) on 16 vCPUs, summing to 28 min.", "BoltzTraP2, band interpolation and Boltzmann transport, 6 runs (14 atoms, 9 bands): from 11 s (32 irreducible k-points) to 1.8 min (2,979 irreducible k-points) on 4 vCPUs (AMD EPYC), summing to 3.0 min.", "BoltzTraP2, band interpolation and Boltzmann transport, 2 runs (14 atoms, 9 bands): 7.2 min (8,385 irreducible k-points) and 51 min (16,720 irreducible k-points) on 32 vCPUs.", "Together these used 39 vCPU-hours."]}}